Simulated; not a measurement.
{"formula": "WO(P2O7)", "space_group": "P2_1/c", "property": "electric field gradients and quadrupole couplings", "method": {"name": "r²SCAN", "program": "dft", "known_error": "In our tests on 74 crystals, 83 quadrupole couplings of various elements lay typically 10% from the measured ones, and within 25% four times in five, though small ones can be far off."}, "notes": ["The gradients are for atoms at rest. Vzz is the tensor's principal value of largest size. A coupling is the size of eQVzz/h, for the isotope's tabulated quadrupole moment Q (Stone, IAEA, INDC(NDS)-0833, 2021). A site's number counts its element's sites in the structure's order.", "Spin–orbit coupling is left out, which can move the gradients at and beside W. In our tests it moved some heavy elements' by next to nothing, and Bi's in Bi₂Se₃ by over half.", "We haven't compared a gradient at W with measurement, so the known error doesn't cover it.", "The remaining notes are on the crystal's structure and ground state.", "The gap in r²SCAN is typically 20 to 30% too narrow, by our tests."], "caution": "The crystal's structure or ground state is in some doubt; see the notes after the results.", "values": {"sites": {"W": {"Vzz_1e21_V_per_m2": -14.2, "asymmetry": 0.29}, "P1": {"Vzz_1e21_V_per_m2": -3.75, "asymmetry": 0.48}, "P2": {"Vzz_1e21_V_per_m2": -7.47, "asymmetry": 0.33}, "O1": {"Vzz_1e21_V_per_m2": -7.01, "asymmetry": 0.11, "Vzz_axis": "towards a neighbouring W", "isotope": "17O", "quadrupole_coupling_size_MHz": 4.34, "highest_NQR_line_MHz": 1.3}, "O2": {"Vzz_1e21_V_per_m2": 9.81, "asymmetry": 0.23, "Vzz_axis": "towards a neighbouring P", "isotope": "17O", "quadrupole_coupling_size_MHz": 6.07, "highest_NQR_line_MHz": 1.8}, "O3": {"Vzz_1e21_V_per_m2": 10.4, "asymmetry": 0.05, "Vzz_axis": "towards a neighbouring P", "isotope": "17O", "quadrupole_coupling_size_MHz": 6.46, "highest_NQR_line_MHz": 1.94}, "O4": {"Vzz_1e21_V_per_m2": 6.62, "asymmetry": 0.06, "Vzz_axis": "towards a neighbouring P", "isotope": "17O", "quadrupole_coupling_size_MHz": 4.1, "highest_NQR_line_MHz": 1.23}, "O5": {"Vzz_1e21_V_per_m2": 9.86, "asymmetry": 0.21, "Vzz_axis": "at 12° to its shortest bond (to P)", "isotope": "17O", "quadrupole_coupling_size_MHz": 6.1, "highest_NQR_line_MHz": 1.81}, "O6": {"Vzz_1e21_V_per_m2": 10.9, "asymmetry": 0.25, "Vzz_axis": "towards a neighbouring P", "isotope": "17O", "quadrupole_coupling_size_MHz": 6.74, "highest_NQR_line_MHz": 2.0}, "O7": {"Vzz_1e21_V_per_m2": 13.5, "asymmetry": 0.34, "Vzz_axis": "at 23° to its shortest bond (to P)", "isotope": "17O", "quadrupole_coupling_size_MHz": 8.36, "highest_NQR_line_MHz": 2.46}, "O8": {"Vzz_1e21_V_per_m2": 11.1, "asymmetry": 0.2, "Vzz_axis": "towards a neighbouring P", "isotope": "17O", "quadrupole_coupling_size_MHz": 6.86, "highest_NQR_line_MHz": 2.04}}}, "structure": {"cell": {"a": 4.862, "b": 12.876, "c": 11.046, "beta": 110.62}, "sites": [["W", "4e", 0.0946, 0.0632, 0.2831], ["P", "4e", 0.3181, 0.0948, 0.6163], ["P", "4e", 0.3919, 0.7394, 0.2068], ["O", "4e", 0.0961, 0.0436, 0.1336], ["O", "4e", 0.1097, 0.0963, 0.4801], ["O", "4e", 0.1921, 0.0415, 0.7107], ["O", "4e", 0.2295, 0.6834, 0.6132], ["O", "4e", 0.2065, 0.6664, 0.2621], ["O", "4e", 0.4052, 0.165, 0.3349], ["O", "4e", 0.3808, 0.2112, 0.6612], ["O", "4e", 0.3878, 0.5436, 0.8697]], "relaxed_in": "r²SCAN", "starting_structure": "a calculated one from the Materials Project"}, "ground_state": {"method": "r²SCAN", "program": "dft", "energy_above_hull_meV_per_atom": 23, "magnetic_order": "none"}, "notes_on_the_results": {"notes": ["By Löwdin's projections, O6's p orbital along the axis of Vzz holds 1.51 electrons, and the two across it 1.76 each on average; O7's p orbital along the axis of Vzz holds 1.47 electrons, and the two across it 1.80 each on average; O8's p orbital along the axis of Vzz holds 1.52 electrons, and the two across it 1.77 each on average. These counts move charge from anions to cations, so they compare only between sites with like neighbours, and to about 0.03 electron. In our tests such counts followed large changes of a gradient, but not always those of about 10%.", "The remaining notes are on the crystal's structure and ground state.", "The crystal's relaxation moved far from the starting structure.", "The crystal lies 23 meV per atom above another structure of this formula, one from the Materials Project in space group C2/m."]}, "run_times": {"this_property": ["r²SCAN single point with electric field gradients (44 atoms, 64 k-points): 26 s on 16 vCPUs (Intel Xeon).", "r²SCAN single point (44 atoms, 64 k-points): 21 s on 16 vCPUs (AMD EPYC).", "Together these used 13 vCPU-minutes."]}}